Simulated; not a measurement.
{"material": "amorphous SiO₂/largely crystalline HfO₂ with an oxide layer of Hg", "family": "dipole layers between amorphous silica and largely crystalline hafnia", "design": {"dopant": "Hg", "codopant": null, "share": 50}, "added_cations_1e14_per_cm2": {"Hg": 7.26}, "method": "Learned potentials made this structure. NEP89 quenched the two films, and PET-MAD relaxed them, and then, with every mass set to 25 u, melted the middle of the stack at 5000 K, held it at 3200 K for 4.5 ps, cooled it to 1400 K in 9 ps and then to 100 K, and relaxed it. r²SCAN at 500 eV (PAW, Γ point, dipole correction) then relaxed it for up to 12 steps, towards 0.12 eV/Å. Atoms tagged 0 stayed where the potentials put them, and those tagged 2 moved as one body. The undoped stacks' and crystalline oxides' values were calculated beforehand in the DFT code, with the same PAW files. A threshold shift is the vacuum step of a blank, which is the same stack with a layer of HfO₂, less this stack's.", "check_against_measurements": "This method missed its check: for six elements, differences between mean shifts were 0.32 V off, where 0.25 was allowed and predicting no change gives 0.44. That supports a large change's direction, and not its size. The other quantities are unchecked. No measured shift was compared for Hg.", "limits": "There is no silicon channel, gate metal or fixed charge, and the layer was put at the interface by hand. The potentials have no explicit long-range electrostatics. PET-MAD's energies favour large dipoles more than r²SCAN's do, so it probably exaggerates differences between layers. The slab's free faces can set its gap. The melt's height is fixed by an assumed volume for each oxide, which the added thickness mostly repeats.", "note": "This is one small glass. Its step scatters from glass to glass by 0.6 to 1.2 V, depending on the layer, so only the mean of many is a prediction. A state's shares are as the DFT code divides it among the atoms, and another division would give other shares.", "zero_of_the_shifts": "The blank only adds HfO₂ to HfO₂, which should shift nothing, yet its vacuum step lies 0.26 ± 0.05 V from that of the stack with no layer, for an unknown cause. So the zero of these shifts is unsure by about that much, and those from the blank were mostly more negative than the measured ones.", "r2SCAN": {"vacuum_step_hafnia_less_silica_eV": -0.127, "slab_gap_eV": 1.169, "highest_filled_state_shares": {"Si": 0.0, "O": 0.89, "Hf": 0.03, "Hg": 0.07}, "lowest_empty_state_shares": {"Si": 0.02, "O": 0.52, "Hf": 0.01, "Hg": 0.45}, "threshold_shift_V": -1.657, "largest_force_left_eV_per_angstrom": 0.639, "dopants": {"Hg": {"effective_coordination_number": 2.76, "oxygen_bond_angstrom": 2.109, "share_of_its_oxygens_on_Si": 0.25, "share_of_its_oxygens_on_Hf": 0.62}}, "Si_O_Si_bridges": 45, "oxygens_on_one_Si": 6, "O_O_bonds": 0}, "structure_from_the_learned_potentials": {"cell_angstrom": [10.5, 10.5, 29.0], "elements": "Si Si Si O O Si O Si O O O O O Si O Si O Si O O O Si O O Si O O O O O Si Si Si O Si Si O Si O O O O Si O Si O O O O O Si Si O O O Si Si O O O Si O O Si O O O O O O O O O O Hf O Hf Hf Hf O O Hf O O O O O O Hf Hf O Hf Hf O O Hf Hf O O Hf Hf Hf O O O Hf O Hf O Hf Hf O O O O O Hf O O Hf O O O O O O O O O O Hf O O O O O Hf O O Hf O O O Hf O O Hg Hg Hg Hg O Hg Hg O O O Hg Hg O O", "tags": "0111111110000101010111011111001000110011111001111100000000010000100101112111222211211221122121221212212121112212111211221111212112112221212222211111111111111111", "positions_angstrom": [[6.223, 4.49, 6.476], [6.101, 4.324, 9.569], [8.489, 2.784, 10.541], [3.573, 2.916, 12.722], [7.594, 9.049, 13.381], [1.552, 5.583, 10.474], [0.904, 5.097, 9.094], [10.339, 7.095, 12.357], [0.524, 5.743, 11.733], [4.187, 0.811, 5.826], [7.568, 8.087, 5.928], [6.368, 3.982, 8.004], [7.666, 4.291, 5.729], [4.654, 6.47, 13.339], [9.73, 7.758, 7.409], [5.575, 0.456, 11.503], [4.166, 2.169, 8.02], [7.342, 2.296, 13.244], [9.373, 4.705, 7.663], [8.511, 2.376, 12.103], [4.765, 9.846, 12.363], [3.852, 8.741, 11.573], [4.89, 8.663, 6.281], [8.776, 6.779, 12.647], [7.403, 7.648, 12.616], [7.046, 7.634, 11.021], [4.65, 8.237, 10.264], [5.634, 5.852, 9.684], [3.679, 10.112, 8.12], [10.27, 10.38, 7.136], [7.456, 0.139, 9.265], [9.988, 9.17, 8.15], [6.169, 7.696, 6.737], [6.127, 0.39, 8.301], [5.972, 7.409, 9.841], [3.99, 3.987, 11.597], [9.416, 6.224, 5.379], [9.2, 7.764, 5.874], [9.937, 3.294, 10.075], [2.67, 4.531, 10.857], [3.661, 7.596, 12.687], [0.033, 8.24, 11.156], [1.373, 8.467, 10.241], [8.571, 9.499, 8.827], [10.389, 3.931, 8.676], [6.19, 6.963, 13.462], [8.168, 1.576, 9.5], [7.489, 4.03, 10.333], [2.135, 7.046, 10.1], [6.836, 10.287, 10.729], [9.216, 4.729, 6.033], [3.746, 9.859, 6.499], [6.428, 7.874, 8.36], [5.076, 3.48, 5.871], [2.205, 9.547, 5.959], [0.645, 10.102, 5.803], [0.906, 2.618, 6.134], [0.977, 9.071, 8.77], [0.717, 1.18, 5.331], [4.988, 3.489, 10.406], [3.995, 2.358, 6.4], [5.842, 6.102, 6.438], [2.51, 2.918, 6.008], [4.596, 0.791, 8.782], [4.496, 0.896, 10.369], [0.59, 2.769, 7.754], [10.373, 3.712, 5.457], [2.436, 9.37, 11.082], [10.183, 8.895, 5.108], [4.045, 6.064, 14.767], [6.044, 1.613, 12.493], [6.973, 3.757, 13.83], [9.855, 4.594, 22.07], [8.202, 9.764, 16.436], [8.127, 4.694, 18.659], [2.948, 5.748, 18.195], [1.106, 0.459, 22.363], [6.355, 8.368, 23.46], [2.851, 3.121, 23.462], [6.355, 9.842, 22.07], [5.207, 10.083, 15.908], [9.912, 2.176, 19.701], [6.354, 1.869, 21.877], [1.095, 0.664, 20.231], [6.352, 0.707, 18.251], [4.603, 1.825, 23.835], [1.104, 1.83, 23.835], [4.463, 3.143, 19.678], [6.416, 2.056, 19.713], [9.854, 3.123, 23.462], [2.856, 9.844, 22.076], [9.927, 7.326, 19.704], [6.351, 3.12, 23.462], [4.533, 8.457, 19.931], [1.104, 7.078, 23.836], [9.858, 8.372, 23.464], [4.704, 9.912, 18.492], [2.855, 1.872, 21.877], [7.724, 1.324, 14.458], [4.604, 0.458, 22.362], [4.602, 5.706, 22.355], [8.127, 9.875, 18.487], [6.358, 7.118, 21.873], [4.674, 0.642, 20.23], [8.1, 1.825, 23.833], [1.015, 9.978, 18.381], [6.378, 5.964, 18.217], [2.839, 1.906, 19.799], [8.105, 7.075, 23.829], [1.104, 5.711, 22.359], [6.348, 7.352, 19.732], [1.1, 4.272, 23.888], [8.157, 3.238, 20.107], [1.292, 3.089, 19.515], [4.157, 3.84, 16.664], [4.603, 4.266, 23.883], [4.78, 4.656, 18.391], [1.105, 6.03, 20.273], [9.86, 1.874, 21.878], [2.855, 8.37, 23.462], [3.081, 8.522, 17.807], [6.52, 3.463, 18.2], [9.606, 6.081, 18.172], [8.076, 0.705, 20.198], [8.103, 4.267, 23.884], [8.074, 5.941, 20.267], [9.857, 9.844, 22.075], [6.348, 8.709, 18.2], [9.653, 3.463, 18.056], [6.354, 4.592, 22.07], [2.843, 7.168, 19.718], [8.111, 8.428, 19.979], [4.606, 7.073, 23.829], [2.853, 7.121, 21.875], [9.865, 7.124, 21.876], [0.671, 3.707, 15.451], [8.103, 5.706, 22.358], [9.845, 0.764, 18.306], [2.851, 4.594, 22.073], [8.104, 0.456, 22.362], [4.606, 9.515, 23.887], [8.103, 9.516, 23.888], [1.107, 9.52, 23.892], [7.048, 10.071, 15.03], [0.522, 7.532, 13.742], [1.294, 8.468, 19.757], [2.131, 3.441, 14.049], [9.123, 4.936, 15.282], [5.559, 3.742, 15.282], [1.043, 9.459, 13.999], [1.958, 0.782, 13.923], [0.549, 1.709, 16.069], [1.02, 4.742, 17.883], [1.009, 10.25, 16.37], [4.712, 5.228, 12.335], [4.634, 5.915, 20.206], [3.586, 0.285, 14.974], [3.522, 7.341, 16.234], [2.929, 0.616, 18.269], [9.878, 8.766, 18.257]]}, "structure_after_r2SCAN": {"cell_angstrom": [10.5, 10.5, 29.0], "elements": "Si Si Si O O Si O Si O O O O O Si O Si O Si O O O Si O O Si O O O O O Si Si Si O Si Si O Si O O O O Si O Si O O O O O Si Si O O O Si Si O O O Si O O Si O O O O O O O O O O Hf O Hf Hf Hf O O Hf O O O O O O Hf Hf O Hf Hf O O Hf Hf O O Hf Hf Hf O O O Hf O Hf O Hf Hf O O O O O Hf O O Hf O O O O O O O O O O Hf O O O O O Hf O O Hf O O O Hf O O Hg Hg Hg Hg O Hg Hg O O O Hg Hg O O", "tags": "0111111110000101010111011111001000110011111001111100000000010000100101112111222211211221122121221212212121112212111211221111212112112221212222211111111111111111", "positions_angstrom": [[6.223, 4.49, 6.476], [6.132, 4.28, 9.565], [8.522, 2.673, 10.478], [3.579, 2.602, 12.382], [7.561, 8.912, 13.456], [1.553, 5.574, 10.445], [0.949, 5.061, 9.059], [10.331, 7.072, 12.302], [0.489, 5.714, 11.666], [4.187, 0.811, 5.826], [7.568, 8.087, 5.928], [6.368, 3.982, 8.004], [7.666, 4.291, 5.729], [4.707, 6.211, 13.253], [9.73, 7.758, 7.409], [5.568, 0.394, 11.523], [4.166, 2.169, 8.02], [7.543, 1.968, 13.171], [9.373, 4.705, 7.663], [8.646, 2.04, 11.978], [4.789, 9.744, 12.355], [3.888, 8.625, 11.573], [4.89, 8.663, 6.281], [8.788, 6.697, 12.629], [7.402, 7.544, 12.635], [7.05, 7.665, 11.046], [4.657, 8.19, 10.224], [5.741, 5.821, 9.744], [3.679, 10.112, 8.12], [10.27, 10.38, 7.136], [7.456, 0.128, 9.241], [9.988, 9.17, 8.15], [6.169, 7.696, 6.737], [6.127, 0.39, 8.301], [6.008, 7.393, 9.843], [3.998, 3.845, 11.46], [9.416, 6.224, 5.379], [9.2, 7.764, 5.874], [9.935, 3.307, 10.077], [2.686, 4.566, 10.89], [3.759, 7.38, 12.601], [0.007, 8.213, 11.103], [1.374, 8.45, 10.232], [8.571, 9.499, 8.827], [10.389, 3.931, 8.676], [6.223, 6.749, 13.426], [8.223, 1.55, 9.364], [7.448, 3.874, 10.42], [2.13, 7.031, 10.057], [6.869, 10.324, 10.731], [9.216, 4.729, 6.033], [3.746, 9.859, 6.499], [6.428, 7.874, 8.36], [5.076, 3.48, 5.871], [2.205, 9.547, 5.959], [0.645, 10.102, 5.803], [0.906, 2.618, 6.134], [0.977, 9.071, 8.77], [0.717, 1.18, 5.331], [4.938, 3.42, 10.218], [3.995, 2.358, 6.4], [5.842, 6.102, 6.438], [2.51, 2.918, 6.008], [4.596, 0.791, 8.782], [4.508, 0.849, 10.378], [0.59, 2.769, 7.754], [10.373, 3.712, 5.457], [2.457, 9.276, 11.135], [10.183, 8.895, 5.108], [4.039, 5.652, 14.604], [6.104, 1.541, 12.539], [7.496, 3.54, 13.772], [10.517, 3.764, 21.956], [8.756, 9.246, 16.283], [8.753, 3.901, 18.536], [3.642, 5.081, 18.077], [1.768, -0.371, 22.249], [7.017, 7.537, 23.346], [3.513, 2.291, 23.349], [7.017, 9.011, 21.957], [5.507, 9.474, 16.067], [10.55, 1.335, 19.658], [7.016, 1.039, 21.764], [1.756, -0.135, 20.112], [7.021, -0.028, 18.075], [5.265, 0.994, 23.722], [1.767, 0.999, 23.722], [5.093, 2.388, 19.559], [7.056, 1.261, 19.597], [10.516, 2.293, 23.349], [3.518, 9.014, 21.963], [10.56, 6.52, 19.606], [7.014, 2.29, 23.348], [5.18, 7.67, 19.779], [1.767, 6.247, 23.722], [10.52, 7.542, 23.35], [5.346, 9.176, 18.381], [3.517, 1.041, 21.763], [7.905, 1.078, 14.45], [5.266, -0.373, 22.248], [5.264, 4.876, 22.242], [8.795, 9.081, 18.38], [7.02, 6.288, 21.76], [5.358, -0.12, 20.091], [8.762, 0.994, 23.72], [1.699, 9.156, 18.351], [7.044, 5.189, 18.087], [3.486, 1.153, 19.716], [8.768, 6.244, 23.715], [1.766, 4.881, 22.246], [6.997, 6.582, 19.625], [1.763, 3.441, 23.775], [8.833, 2.443, 19.941], [1.888, 2.282, 19.364], [4.63, 3.151, 16.57], [5.265, 3.436, 23.77], [5.417, 3.937, 18.346], [1.746, 5.202, 20.128], [10.523, 1.044, 21.765], [3.517, 7.54, 23.348], [3.521, 7.884, 17.836], [7.126, 2.699, 18.073], [10.243, 5.253, 18.023], [8.709, -0.097, 20.071], [8.765, 3.437, 23.771], [8.736, 5.13, 20.127], [10.519, 9.014, 21.962], [6.999, 7.957, 18.074], [10.248, 2.591, 17.774], [7.016, 3.761, 21.956], [3.468, 6.428, 19.666], [8.766, 7.629, 19.853], [5.268, 6.242, 23.715], [3.515, 6.291, 21.762], [10.527, 6.293, 21.763], [0.861, 3.298, 15.258], [8.765, 4.876, 22.244], [10.478, -0.055, 18.261], [3.514, 3.764, 21.96], [8.766, -0.374, 22.249], [5.269, 8.684, 23.773], [8.765, 8.686, 23.774], [1.769, 8.69, 23.779], [7.348, 9.791, 15.234], [0.564, 7.511, 13.647], [1.873, 7.673, 19.767], [2.18, 2.976, 13.75], [9.491, 3.634, 14.633], [6.005, 3.486, 15.218], [1.265, 9.35, 14.001], [2.29, 0.636, 14.172], [0.822, 1.172, 16.376], [1.667, 4.06, 17.936], [1.692, 9.686, 16.348], [4.85, 4.936, 12.293], [5.301, 5.124, 20.08], [3.839, -0.134, 15.297], [3.752, 6.831, 16.179], [3.596, -0.084, 18.171], [10.545, 7.958, 18.115]]}, "run_times": ["melt and quench of 2 cells with the learned potential PET-MAD, 64 runs (160 atoms): 2,447 to 7,797 s each on 4 vCPUs (AMD EPYC, Intel Xeon).", "r²SCAN relaxation, 121 runs (160 atoms): 114 to 1,939 s each on 16 vCPUs (AMD EPYC, Intel Xeon).", "HSE06 single point, 3 runs (160 atoms): 553 to 1,151 s each on 16 vCPUs (AMD EPYC, Intel Xeon)."]}